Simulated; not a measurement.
{"formula": "Na4Ge2Te5", "space_group": "P-1", "property": "orbital make-up of the electronic states", "method": {"name": "r²SCAN+rVV10, with Löwdin's projections of the states", "program": "our DFT code", "known_error": "In our tests on 61 crystals, our DFT code and VASP agreed within 0.05 eV on a centre and 1 point on a share nine times in ten, but another choice of orbitals often changes a share by 10 to 60% of itself, and typically moves a centre by 0.1 eV, or by 0.3 for an early metal's d and 0.7 for a metal's p."}, "notes": ["Our DFT code projects the states on free atoms' orbitals, made orthogonal by Löwdin's method, and our own script averages over energy, so counts and shares are approximate.", "A shell's centre is the mean energy of the middle 80% of its filled states, over all its element's atoms, and its marks are the means around their 10% and 90% points. Its count includes its share of the bonds, so a formally empty shell has one too.", "Energies are from the valence-band top, and states are counted down to −17 eV. A shell may have gaps between its marks, so its centre is a mean and needn't be a level. Weight in a distant band can pull a mark far out, and the centre too.", "The shares of the highest filled and the lowest empty state are means over any states that are degenerate with them. Those within 0.3 eV can differ, since a flatter band nearby can outweigh that state.", "The rest of the states lies in shells that aren't named, such as most elements' outer s, or in no orbital, as between the atoms. Most metals' empty p shells aren't projected on, so their neighbours' counts and shares take in part of that weight.", "These states are calculated without spin–orbit coupling, which would split Te 5p.", "The remaining notes are on the crystal's structure and ground state.", "The gap in r²SCAN+rVV10 is typically 20 to 30% too narrow, by our tests."], "structure": {"cell": {"a": 7.854, "b": 9.553, "c": 10.608, "alpha": 68.74, "beta": 70.84, "gamma": 68.13}, "sites": [["Na", "2i", 0.0334, 0.2638, 0.4828], ["Na", "2i", 0.1812, 0.0489, 0.086], ["Na", "2i", 0.2252, 0.5591, 0.076], ["Na", "2i", 0.3745, 0.3652, 0.6912], ["Ge", "2i", 0.3943, 0.7617, 0.6446], ["Ge", "2i", 0.4151, 0.9391, 0.7552], ["Te", "2i", 0.1016, 0.6695, 0.7877], ["Te", "2i", 0.1029, 0.1559, 0.7819], ["Te", "2i", 0.302, 0.9434, 0.4059], ["Te", "2i", 0.3085, 0.4701, 0.3751], ["Te", "2i", 0.4885, 0.234, 0.0167]], "relaxed_in": "r²SCAN+rVV10", "starting_structure": "a measured one from the Crystallography Open Database"}, "values": {"filled_shells": {"Ge 4s": {"electrons_per_atom": 1.4, "centre_eV": -8.98, "lower_mark_eV": -12.1, "upper_mark_eV": -5.1}, "Ge 4p": {"electrons_per_atom": 2.5, "centre_eV": null, "lower_mark_eV": null, "upper_mark_eV": -1.6}, "Te 5s": {"electrons_per_atom": 1.8, "centre_eV": -10.28, "lower_mark_eV": -11.8, "upper_mark_eV": -6.6}, "Te 5p": {"electrons_per_atom": 4.7, "centre_eV": -1.61, "lower_mark_eV": -3.9, "upper_mark_eV": -0.4}}, "shares_within_0.3_eV_of_the_valence_band_top_percent": {"Te 5p": 96, "Ge 4p": 2, "the rest": 2}, "shares_within_0.3_eV_of_the_conduction_band_bottom_percent": {"Te 5p": 58, "Ge 4s": 27, "Ge 4p": 3, "Te 5s": 3, "the rest": 9}, "shares_of_the_highest_filled_state_percent": {"Te 5p": 97, "Ge 4p": 1, "the rest": 1}, "shares_of_the_lowest_empty_state_percent": {"Te 5p": 59, "Ge 4s": 28, "Te 5s": 3, "Ge 4p": 2, "the rest": 9}}, "ground_state": {"method": "r²SCAN+rVV10", "program": "our DFT code", "energy_above_hull_meV_per_atom": 0, "magnetic_order": "none"}, "notes_on_the_results": {"notes": ["Part of Ge 4p lies far down, among the s bands, which pull its lower mark down to −10.5 eV, and can pull its centre too, which comes out at −4.23 eV, so neither is given as a value."]}, "run_times": {"this_property": ["Our DFT code, r²SCAN+rVV10 single point with density of states (22 atoms, 36 k-points, 336-point k-mesh for the density of states): 2.1 min on 16 vCPUs (AMD EPYC)."]}}